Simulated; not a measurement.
{"fragment": "HCOO", "formula": "CHO2", "covered_by": "CH2CHCH2*, 3 in the cell, or 3.0 a nm²", "face": "Rh(111)", "about": "Part of a network of reactions for the thermal atomic layer deposition of Rh on itself. The slab was cut from the crystal at rev-vdW-DF2's lattice (a = 3.811 Å), and is 6.6 Å thick, with its lowest 50% of atoms held. In rev-vdW-DF2's tests of this slab with Cl, CO and an adatom, a finer k-mesh than the energies' moved an energy of adsorption by up to 0.01 eV (0.6%), a wider cell (where the site was the same) by 0.04 eV (2.1%), and more held layers by 0.06 eV (3.0%), where the percentages are of those energies' mean size. The clean slab has no moment in rev-vdW-DF2, but r²SCAN+rVV10 has a magnetic state that is 3 meV an atom lower, which isn't used.", "method": "Plane-wave PAW DFT in our DFT code. rev-vdW-DF2 made the structures and vibrations, from starts that learned potentials proposed, and r²SCAN+rVV10, optB88-vdW and RPBE are single points on those structures. optB88-vdW is close kin to rev-vdW-DF2, so their agreement shows little. RPBE has no dispersion, so it binds large fragments too weakly, to the slab and to each other. A star marks what is adsorbed. Energies are electronic, with no zero-point energy unless they say so. PET-MAD ran with D3 dispersion. The slab is Rh64, with its lowest 32 atoms held, in a cell of 1.01 nm² by 22.5 Å, with a dipole correction. Its k-mesh is 2×2 shifted for structures and 3×3 shifted for energies, which are extrapolated from a Gaussian smearing of 0.2 eV. Each energy had a search for lower electronic states. rev-vdW-DF2's also tested for a magnet, and the other methods have spin only where it found one. In a bond or a structure the slab's atoms are marked (s) and the layer's (l), and z is from the slab's highest atom under the layer alone. Atoms count as bonded within 1.22 times the sum of their covalent radii plus 0.1 Å, and hollows of different stacking aren't told apart. Wavenumbers are with the slab held still, so by the reduced mass the stretch of a bond to one of its atoms is too low, by up to about half where that atom is much the lighter. The layer is held still too, so the stretch of a heavy atom's bond to one of its light atoms can be several times too low. The layer's copies are spectators, and whatever the equation names is added to them. Every structure has that same count, which stay whole on the slab but are arranged anew, and its energy is taken against the layer alone, as its own search arranged it, which needn't be the lowest way. What is added can squeeze the spectators into the rest of a small cell, which can cost more than on a wide face at this coverage. Only a metal atom that is added, bare or in a complex, may bond to spectators, and not if one of its ligands is their like. Any other bond to one counts as another species, and so as another step. Whether such a layer would form, or last at a process's temperature, isn't tested here.", "the_layer_alone_in_rev-vdW-DF2": {"copies_by_their_bonds": {"C to 1 Rh (×3)": 3}}, "known_errors": ["Against 9 binding energies of H, O and small molecules on Ru, Rh and Ir, derived from measurements, the mean absolute error was 0.33 eV (29% of the mean size) in rev-vdW-DF2, 0.49 (43%) in r²SCAN+rVV10, 0.33 (29%) in optB88-vdW and 0.29 (25%) in RPBE. In rev-vdW-DF2, all of them were too strong. RPBE's error is mostly that of NH₃ and two alkanes, which it binds too weakly or not at all. In rev-vdW-DF2, 7 differences between them of over 0.2 eV (0.61 on average) were 25% off, and 100% had the right sign. So rev-vdW-DF2 missed our pass mark (0.2 eV and 25%, with differences under 50% off and 85% right in sign). Trends between faces are barely tested. No measured case had a halogen, a precursor or a large ligand, or was on Mo or a compound.", "That check is of clean faces. Among spectators only two values were checked, water's binding among O on Ru and CO's barrier to burning among O on Rh (with 0.44 of a layer, against the measured 0.5), and the mean absolute error was 0.18 eV (20% of the mean size) in rev-vdW-DF2, 0.33 (37%) in r²SCAN+rVV10, 0.18 (21%) in optB88-vdW and 0.27 (30%) in RPBE. These are too few for a pass.", "A lower arrangement may exist. A fragment that is no step's reactant has seldom had such a start.", "Of 161 random states and tops on covered faces, a search twice as long from another seed found one lower by over 0.1 eV for 29 (18%), by 1.12 eV at most, and only a higher one for 25. It found one for 1 of the 2 that had none.", "In 14 random cases with no spin in the narrower cells, VASP's r²SCAN+rVV10 gave the saddles' heights over their two ends within 0.008 eV of this program's on average (1.0% of their mean size), and 0.04 eV at worst."], "search": "The learned potential PET-MAD relaxed 72 starts, and then 32 changes to the lowest. Some were set aside, as it bonded to a spectator (4 starts). Another learned potential relaxed the lowest again. DFT relaxed 3 of the proposed structures.", "reaction": "2 H2O(g) + CH4(g) → HCOO* + 3.5 H2(g)", "its_energy_eV": {"covered": {"rev-vdW-DF2": 1.06, "r²SCAN+rVV10": 1.08, "optB88-vdW": 0.89, "RPBE": 2.27, "range": "1.38 eV, 104% of their mean size (0.19 eV without RPBE)", "signs": "agree"}, "clean": {"rev-vdW-DF2": 1.13, "r²SCAN+rVV10": 1.17, "optB88-vdW": 0.98, "RPBE": 2.0}}, "rise_from_the_clean_face_eV": {"rev-vdW-DF2": -0.07, "r²SCAN+rVV10": -0.09, "optB88-vdW": -0.09, "RPBE": 0.27, "range": "0.36 eV, 277% of their mean size (0.02 eV without RPBE)", "signs": "differ, but only by RPBE's"}, "in_rev-vdW-DF2": {"bonded": "O to 1 Rh (×2)", "bonded_on_the_clean_face": "O to 1 Rh (×2)", "bonds_to_the_slab_Å": {"O1–Rh(s)": [2.13], "O4–Rh(s)": [2.12]}, "own_bonds_Å": {"O1–C2": 1.27, "C2–H3": 1.11, "C2–O4": 1.26}, "bader_charge_e": -0.59, "bader_charges_e": {"O1": -1.11, "C2": 1.57, "H3": 0.06, "O4": -1.1}, "work_function_eV": {"the_layer_alone": 4.13, "with_it": 4.12}, "wavenumbers_cm-1": "89 121 138 280 309 317 747 953 1294 1322 1503 2905", "to_the_nearest_spectators_Å": ["O1–H(l) 2.43", "O4–H(l) 2.61", "O1–H(l) 3.03"], "structure_Å": "O1 0.00 0.00 1.98; C2 -0.63 0.96 2.53; H3 -0.64 0.95 3.64; O4 -1.24 1.91 1.97; Rh(s) 0.09 -0.22 -0.14; Rh(s) -1.26 2.09 -0.14; H(l) -0.23 -2.42 2.16; H(l) -0.67 4.43 2.37; H(l) 2.71 1.34 2.24"}, "run_times": ["a search for a fragment's layers with the learned potential PET-MAD (136 atoms): 3,012 s on 16 vCPUs (AMD EPYC).", "anneals by molecular dynamics, and relaxations with a learned potential, and not DFT (88 atoms): 107 s on one shared H100.", "relaxations with a learned potential, and not DFT, 2 runs (88 to 92 atoms): 1 to 2 s each on one shared H100.", "rev-vdW-DF2 relaxation of a slab in our DFT code, 8 runs (88 to 92 atoms): 62 to 200 s each on 16 vCPUs (AMD EPYC, Intel Xeon).", "rev-vdW-DF2 single point on a slab in our DFT code, with a search for lower electronic states, 4 runs (88 to 92 atoms): 24 to 383 s each on 16 vCPUs (AMD EPYC).", "a search for a fragment's poses with the learned potential PET-MAD (68 atoms): 544 s on 16 vCPUs (AMD EPYC).", "a search for a fragment's poses among spectators with the learned potential PET-MAD (92 atoms): 661 s on 16 vCPUs (Intel Xeon).", "r²SCAN+rVV10 single point on a slab in our DFT code, with a search for lower electronic states, 2 runs (88 to 92 atoms): 127 to 323 s each on 16 vCPUs (AMD EPYC, Intel Xeon).", "optB88-vdW single point on a slab in our DFT code, with a search for lower electronic states, 2 runs (88 to 92 atoms): 74 to 111 s each on 16 vCPUs (AMD EPYC, Intel Xeon).", "RPBE single point on a slab in our DFT code, with a search for lower electronic states, 2 runs (88 to 92 atoms): 41 to 120 s each on 16 vCPUs (AMD EPYC, Intel Xeon).", "rev-vdW-DF2 force constants of an adsorbate by finite differences in our DFT code (92 atoms): 1,260 s on 16 vCPUs (Intel Xeon)."]}